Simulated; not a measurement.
{"film": "amorphous In–Ga oxide (In:Ga = 1:2)", "defect": "an oxygen vacancy", "method": "Plane-wave PAW DFT in VASP 6.6.1, with the potentials In_d, Ga_d_GW, Zn, O and H, at 450 eV, in a periodic amorphous cell of about 72 metal atoms, made self-consistent at the one k-point (¼, ¼, ¼). Each run begins with a rough one in PBEsol, which in a charged cell gives a BRMIX warning, as it starts from neutral atoms. Every run is a single point at a structure that r²SCAN relaxed in our DFT code, in a cell that a learned potential had quenched. A defect's structure is a minimum from a search about one site. It needn't be the lowest there, nor its charge the stable one. The cell has one defect for about 100 O, and a uniform background cancels any charge. Its O are matched to the perfect film's by the least movement, which also names any vacant site, and a distance from the defect is from the nearest of that site and its H. r²SCAN and LAK are meta-GGAs, and HSE06 is a screened hybrid. A quadrupole coupling, as NMR sees it, is C_Q = eQV_zz/h, where V_zz is the largest principal value in size of the electric field gradient at the nucleus, with the atoms at rest and no spin. η is that tensor's asymmetry, from 0 to 1, and near 1 the sign of C_Q means little. Q is 2.85783 for ²H, −25.58 for ¹⁷O, 772 for ¹¹⁵In, 107 for ⁷¹Ga and 122 for ⁶⁷Zn, in mb (Pyykkö, Mol. Phys. 116, 1328, 2018), the last good to 8%. The cores are frozen, so their polarisation is left out. The atoms described are any H, any hydroxyl's O, the nearest metal to any H on metal and, where electrons are trapped, the nearby metal or pair of metals whose spheres gain most s electrons in r²SCAN. Beside an H, those must also match the metals that hold the electrons in our DFT code. If that leaves no O or no metal, the most changed one is added, which is that within 4 Å whose 1s level the defect moves most, up or down. In, Ga and Zn count as bonded to O within 2.65, 2.35 and 2.5 Å, and to H within 2.45, 2.2 and 2.25, and H to O within 1.3.", "film's_making": "The film is modelled by 8 cubic, periodic and stoichiometric cells of 180 atoms, with no surface and no hydrogen of their own. A learned potential cooled each from a melt, at 10 K/ps from 1,900 to 700 K, at no pressure. r²SCAN relaxed the cells to zero pressure, though a cube keeps a shear stress of about 1 GPa, and aged them: it put a vacancy (neutral, and +2) or a proton at each O, or a hydride beside each metal atom, relaxed, undid that and relaxed again, and kept any form that was over 0.04 eV lower with no O–O or metal–metal bond. A wider search can still find lower ones. A sputtered or ALD film isn't made so, and its structure may differ.", "known_errors": "Against PySCF's r²SCAN with all electrons in 11 small molecules, the gradients at In, Ga and Zn were on average 10 to 12% too small with the usual potentials, and 2 to 4% with semicore ones, which free the next s and p shells. With either they were about 4% too small at O, and 3% too large at H. In four cells of amorphous InGaZnO₄, semicore potentials raised In's by 10%, Ga's by 9% and Zn's by 4%. No value here is corrected for that. In five defects' cells with the usual potentials, a cutoff of 600 eV or four k-points moved an element's in r²SCAN by under 1% on average. No larger cell was tried, and no second code has repeated a film.", "lab_check": "Against seven measured couplings of Zn, Ga and O in crystalline oxides and hydroxides, r²SCAN's median miss was 20%, which misses our bar of 15%, LAK's 20% and HSE06's 18%. r²SCAN's were 20 to 26% too small at three Ga, 43% at the one Zn, and up to 17% too large at three O. With semicore potentials, which we tried afterwards, its median miss was 18%. We found none at In or H, or in a film.", "series": "Quadrupole couplings: oxygen vacancies in amorphous In–Ga oxide (In:Ga = 1:2)", "cell": {"name": "cell 4, site 100", "atoms_with_no_defect": "In24 Ga48 O108", "side_Å": 13.1, "film's_density_g/cm³": 5.82}, "charge": "0", "metals_about_the_vacant_site_in_the_perfect_film": "In2Ga", "atoms_within_4_Å_of_the_defect_or_described_below,_by_their_numbers_in_this_cell,_xyz_in_Å": "the vacant site: 0.00 0.00 0.00; In 13: 0.53 -1.59 0.59; Ga 38: 0.88 0.06 -1.57; In 4: -1.72 1.39 1.23; O 145: -0.14 1.72 2.36; O 137: -2.89 -0.26 0.75; O 102: 2.71 0.71 -1.45; O 90: 0.28 1.19 -2.96; O 140: -0.53 -2.12 2.37; O 84: 1.08 -1.17 -2.93; O 158: 0.46 -3.29 -0.74; O 149: -2.09 -1.77 -2.04; O 153: 1.93 2.91 0.58; O 98: 2.42 -2.30 1.26; Ga 67: 1.53 2.32 2.27; Ga 28: -3.23 -1.52 -0.56; O 177: -2.20 -3.03 0.11; O 164: -2.51 2.81 -0.04; Ga 39: 3.28 2.12 -0.36", "nuclei": [{"nucleus": "¹⁷O of atom 145", "is": "the most changed O within 4 Å", "neighbours_(and_how_many_O_each_metal_has)": "Ga at 1.78 Å (4 O), In at 1.97 Å (4 O)", "from_the_defect_Å": 2.92, "in_the_perfect_film": "Ga at 1.77 Å (4 O), In at 2.01 Å (5 O)", "moved_from_there_Å": 0.36, "in_the_perfect_film_in_r²SCAN": {"C_Q_MHz": -6.23, "η": 0.58}, "C_Q_MHz": {"r²SCAN": -7.39, "LAK": -6.86, "HSE06": -7.74}, "η": {"r²SCAN": 0.28, "LAK": 0.26, "HSE06": 0.28}}, {"nucleus": "¹¹⁵In of atom 13", "is": "a metal with a share of the trapped electrons", "neighbours": "O at 2.12, 2.14 and 2.16 Å; nearest metal Ga at 2.74 Å", "from_the_defect_Å": 1.78, "in_the_perfect_film": "O at 2.07, 2.09, 2.10, 2.15 and 2.39 Å; nearest metal Ga at 3.22 Å", "moved_from_there_Å": 0.49, "s_electrons_gained_in_r²SCAN": 0.14, "in_the_perfect_film_in_r²SCAN": {"C_Q_MHz": 132, "η": 0.94}, "C_Q_MHz": {"r²SCAN": -267, "LAK": -274, "HSE06": -287}, "η": {"r²SCAN": 0.54, "LAK": 0.51, "HSE06": 0.52}}, {"nucleus": "⁷¹Ga of atom 38", "is": "a metal with a share of the trapped electrons", "neighbours": "O at 1.84, 1.89 and 1.94 Å; nearest metal In at 2.74 Å", "from_the_defect_Å": 1.8, "in_the_perfect_film": "O at 1.83, 1.83, 1.86 and 1.92 Å; nearest metal Ga at 2.88 Å", "moved_from_there_Å": 0.21, "s_electrons_gained_in_r²SCAN": 0.07, "in_the_perfect_film_in_r²SCAN": {"C_Q_MHz": -17.7, "η": 0.25}, "C_Q_MHz": {"r²SCAN": -15.4, "LAK": -16.4, "HSE06": -16.2}, "η": {"r²SCAN": 0.78, "LAK": 0.73, "HSE06": 0.77}}], "other_atoms_within_4_Å": {"columns": "the atom (and its neighbours), its distance from the defect in Å, C_Q in MHz in the perfect film in r²SCAN, the same here in r²SCAN, LAK and HSE06, and η here in r²SCAN", "rows": ["In 4 (4 O, was 5 O) 2.53 -282 -335 -330 -360 0.79", "O 137 (InGa2) 3.00 5.91 6.32 5.93 6.56 0.40", "O 102 (Ga3) 3.15 5.02 4.93 4.65 5.02 0.28", "O 90 (InGa2) 3.20 -3.57 -4.11 -3.93 -4.25 0.75", "O 140 (In2Ga) 3.23 5.33 5.81 5.36 6.11 0.48", "O 84 (InGa2) 3.33 5.31 5.08 4.71 5.31 0.07", "O 158 (In3Ga) 3.40 -1.41 1.72 1.59 1.78 0.80", "O 149 (InGa2) 3.42 4.48 4.15 3.80 4.36 0.34", "O 153 (InGa2) 3.54 4.89 4.90 4.56 5.14 0.35", "O 98 (In2Ga) 3.56 5.46 5.30 4.84 5.59 0.15", "Ga 67 (4 O) 3.59 22.5 19.8 19.7 20.5 0.80", "Ga 28 (5 O) 3.61 -13.9 6.2 6.3 6.3 0.77", "O 177 (InGa2, was In2Ga2) 3.74 -2.10 3.46 3.27 3.61 0.83", "O 164 (In2Ga) 3.77 4.30 4.27 3.93 4.50 0.42", "Ga 39 (5 O) 3.92 15.2 16.6 16.8 17.1 0.07"]}, "run_times": ["r²SCAN ground state, with core levels and field gradients, in VASP, 2 runs (179 to 180 atoms): 703 to 738 s each on 16 vCPUs (AMD EPYC, Intel Xeon).", "LAK ground state, with core levels and field gradients, in VASP (179 atoms): 827 s on 16 vCPUs (Intel Xeon).", "HSE06 ground state, with core levels and field gradients, in VASP (179 atoms): 4,771 s on 16 vCPUs (Intel Xeon)."]}